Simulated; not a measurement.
{"formula": "TiCoC", "space_group": "P-62m", "property": "relaxed structure and formation energy", "method": {"name": "r²SCAN", "program": "dft", "known_error": "On magnetic metals in our tests, it missed measured formation enthalpies by 0.08 eV per atom and volumes by 2% on average. Its competing phases and elements may have used any of our builds. Put on one zero, their energies agreed within 0.13 meV per atom in nine of ten, but about one magnetic run in fifty ended in another state."}, "notes": ["The hull is built from a list of measured and predicted phases of these elements, in the same method. Most of those were relaxed by a learned potential and then loosely by DFT, which in a few left the potential's cell as it was.", "In our tests the cohesive energies of 22 transition metals missed by 0.4 eV per atom on average, and a compound carries its elements' errors in proportion.", "The states at the Fermi level are averaged over about 0.1 eV.", "A label such as C1 counts that element's sites, in the structure's order.", "Our list of phases has no other structure of this formula, so none was compared.", "r²SCAN puts the magnetic metals Cr, Fe and Co too low in energy beside many of their compounds, so one that has been made can seem unstable, most of all where that element is among its competing phases. In our tests, the formation energies of CoSb, Co₂P, Zr₂Co, HfCo₂, FeGe, FeSi and Cr₃Si lay about 0.1 to 0.2 eV per atom above measured ones, but those of Pt's alloys with Cr or Fe (CrPt₃, FePt, FePt₃ and Fe₃Pt) lay about as far below.", "r²SCAN can give a metal moments that are too large, or that the real one lacks, and can choose the wrong order."], "values": {"formation_energy_eV_per_atom": -0.434, "energy_above_hull_meV_per_atom": 220, "cohesive_energy_eV_per_atom": 6.11, "band_gap_eV": 0.0, "states_at_fermi_level_per_eV_per_atom": 0.3, "unenhanced_sommerfeld_coefficient_mJ_per_K2_per_mol_of_atoms": 0.7, "density_g_per_cm3": 6.87, "volume_Å3_per_atom": 9.57, "magnetic_order": "antiferromagnetic", "kind_of_order_is_decided_in_this_method": true, "net_moment_μB_per_formula_unit": 0.0, "dimensions_of_bonding": 3, "is_polar": false, "nearest_neighbours_Å": {"Co–C": 2.09, "Ti–C": 2.31}, "neighbours": {"Ti": "5 C (4 at 2.31 and 1 at 2.33 Å), 6 Co (2 at 2.48 and 4 at 2.55 Å) and 4 Ti at 2.97 Å", "Co": "4 C (2 at 2.09 and 2 at 2.17 Å), 2 Co at 2.43 Å and 6 Ti (2 at 2.48 and 4 at 2.55 Å) [CoC₄ tetrahedron, angles 96 to 116°]", "C1": "6 Co at 2.09 Å and 3 Ti at 2.33 Å [CCo₆Ti₃ tricapped trigonal prism]", "C2": "3 Co at 2.17 Å and 6 Ti at 2.31 Å"}, "lowest_mixture_of_other_formulas": [{"formula": "TiC", "space_group": "Fm-3m", "share_of_atoms": 0.667, "formation_energy_eV_per_atom": -0.98, "structure_is_from": "the Materials Project"}, {"formula": "Co", "share_of_atoms": 0.333}], "energy_above_that_mixture_meV_per_atom": 220}, "structure": {"cell": {"a": 5.669, "c": 3.096}, "sites": [["Ti", "3f", 0.4102, 0, 0], ["Co", "3g", 0.7527, 0, 0.5], ["C", "1a", 0, 0, 0], ["C", "2d", "1/3", "2/3", 0.5]], "relaxed_in": "r²SCAN", "before_relaxation": {"source": "a guess, made by putting other elements into a known structure and scaling its cell", "space_group": "P-62m", "cell": {"a": 5.417, "c": 3.338}, "sites": [["Ti", "3f", 0.4351, 0, 0], ["Co", "3g", 0.7572, 0, 0.5], ["C", "1a", 0, 0, 0], ["C", "2d", "1/3", "2/3", 0.5]]}}, "notes_on_the_results": {"notes": ["DFT reaches this structure both by itself and after a learned potential has taken the relaxation's first steps. No distortion of lower symmetry was looked for, except any that an order of spins or orbitals brings, so the crystal may be unstable against one.", "Through its 5 C, Ti shares edges with 6 Ti and 6 Co, and corners with 10 Ti (Ti–C–Ti 120 to 136°) and 6 Co. Through its 4 C, Co shares edges with 6 Ti and 2 Co, and corners with 6 Ti and 10 Co (Co–C–Co 96 to 141°).", "The formation energy is relative to ω-Ti (lower in r²SCAN than its usual form), ferromagnetic fcc Co (lower in r²SCAN than its usual form) and graphite.", "Its electrons could fill whole bands, but these overlap the next by at least 0.70 eV."]}, "run_times": {"relaxation_and_ground_state": ["The learned potential PET-OMat, first guess at the structure, which DFT may not use (9 atoms): 7 s on 4 vCPUs (AMD EPYC).", "r²SCAN single point, 25 runs: from 7 s (9 atoms, 539 k-points, light settings) to 60 s (18 atoms, 294 k-points, spin-polarised, light settings) on 4 vCPUs (AMD EPYC), summing to 8.5 min.", "r²SCAN single point, 18 runs (18 atoms, spin-polarised): from 13 s (648 k-points) to 37 s (576 k-points) on 16 vCPUs (AMD EPYC), summing to 6.9 min.", "r²SCAN relaxation, 7 runs: from 9 s (9 atoms, 1,296 k-points, 4 steps) to 38 s (18 atoms, 240 k-points, spin-polarised, 6 steps) on 16 vCPUs (AMD EPYC), summing to 2.5 min.", "r²SCAN relaxation, 2 runs (9 atoms): 13 s (200 k-points, 6 steps) and 15 s (588 k-points, 4 steps) on 4 vCPUs (AMD EPYC).", "r²SCAN single point with band energies, 3 runs (18 atoms, 648 k-points, spin-polarised): from 23 s (bands at 128 k-points) to 86 s (bands at 349 k-points) on 16 vCPUs (AMD EPYC), summing to 2.2 min.", "Together these used 3.7 vCPU-hours."]}}